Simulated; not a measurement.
{"formula": "Pd12GaSn3", "space_group": "P4/mmm", "property": "optical response and colour of a metal", "method": {"name": "r²SCAN", "program": "dft", "known_error": "In our tests on 21 metals, its reflectance near 633 nm missed the measured one by 4 percentage points in the median, but by 19 to 28 in copper, TiN and AuAl₂, and in an earlier test by 38 in VN."}, "notes": ["The spectrum is that of independent particles, without local fields or spin–orbit coupling. The free electrons' damping isn't calculated, but taken as 0.1 eV. The transitions between bands are smeared by 0.1 eV, and their lifetimes, which would smooth peaks and dips, are left out.", "A reflectance is a flat surface's at normal incidence, and the colour is that of its mirror reflection in daylight. They and ε are means over polarisations. The film is free-standing and has that mean ε, and the sunlight is AM1.5G. The sphere is far smaller than the wavelength, and a value for a range is a mean over photon energy.", "The lowest plasmon is taken as the first energy at which ε₁ rises through zero with an ε₂ under 2, or under 5 if that zero is sharp."], "values": {"unscreened_plasma_energy_of_free_electrons_eV": 3.26, "least_unscreened_plasma_energy_over_polarisations_eV": 3.18, "polarisation_of_plasmon_and_onset": "none, as they are those of the mean ε", "lowest_plasmon_eV": null, "interband_onset_eV": null, "reflectance_percent": {"450 nm": 63, "550 nm": 66, "633 nm": 67, "650 nm": 67}, "permittivity_at_633_nm": {"ε1": -9.3, "ε2": 34}, "interband_ε2": {"0.5 eV": 27, "0.75 eV": 30, "1 eV": 33, "1.25 eV": 48, "1.5 eV": 52, "2 eV": 32, "3 eV": 12, "5 eV": 5.3}, "plasmonic_quality_−ε1/ε2_at_633_nm": 0.28, "colour_CIELAB": {"L*": 85, "a*": -1, "b*": 3, "C*": 3}, "sunlight_absorbed_by_an_opaque_piece_percent": 36, "daylight_through_a_10_nm_film_percent": 15, "width_of_hyperbolic_range_eV": 0.0, "absorption_of_a_small_sphere_in_water_um2_per_um3": {"400 to 700 nm": 13, "700 to 1350 nm": 2.6}, "mean_interband_ε2_from_800_to_2500_nm": 38}, "structure": {"cell": {"a": 3.986, "c": 15.79}, "sites": [["Pd", "1a", 0, 0, 0], ["Pd", "1b", 0, 0, 0.5], ["Pd", "2g", 0, 0, 0.2463], ["Pd", "4i", 0, 0.5, 0.1185], ["Pd", "4i", 0, 0.5, 0.3729], ["Ga", "1c", 0.5, 0.5, 0], ["Sn", "1d", 0.5, 0.5, 0.5], ["Sn", "2h", 0.5, 0.5, 0.2441]], "relaxed_in": "r²SCAN", "starting_structure": "a calculated one from the Alexandria database"}, "ground_state": {"method": "r²SCAN", "program": "dft", "energy_above_hull_meV_per_atom": 20, "magnetic_order": "none"}, "notes_on_the_results": {"notes": ["The free electrons' plasma energy is 3.26 eV (3.3 across c and 3.2 along c). The mean ε₁ first rises through zero at 0.53 eV, but with an ε₂ of 34 that is too damped to count as a plasmon. The mean ε has no plasmon up to 24 eV.", "Up to 8 eV, the mean ε₂ of the transitions between bands has a local peak of 52 at 1.4 eV. It is already over 1 at 0.3 eV, the lowest energy that is looked at, so no onset is given.", "The absorption of a small sphere of it in water has no strong, clear peak between 0.5 and 5 eV, but rises to 81 μm² per μm³ by 5 eV. The sphere's plasmon needs ε₁ near −3.5 and a small ε₂.", "From 0.51 eV to 0.56 eV, ε₁ is negative for one polarisation and positive for another. But to count as hyperbolic it has to be larger in size than ε₂ in both, and no such range is 0.05 eV wide. Within that stretch it comes nearest at 0.53 eV, where ε is 4.0 + 33i across c and −5.8 + 37i along c."]}, "run_times": {"this_property": ["r²SCAN single point with independent-particle optics (16 atoms, 256 k-points, 128-point k-mesh for the optics, 274 bands, k·p interpolation between the k-points): 5.3 min on 4 vCPUs (Intel Xeon)."]}}